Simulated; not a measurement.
{"formula": "CaV2Al20", "space_group": "Fd-3m", "property": "electric field gradients and quadrupole couplings", "method": {"name": "r²SCAN", "program": "dft", "known_error": "In our tests on 74 crystals, 83 quadrupole couplings of various elements lay typically 10% from the measured ones, and within 25% four times in five, though small ones can be far off."}, "notes": ["The gradients are for atoms at rest. Vzz is the tensor's principal value of largest size. A coupling is the size of eQVzz/h, for the isotope's tabulated quadrupole moment Q (Stone, IAEA, INDC(NDS)-0833, 2021). A site's number counts its element's sites in the structure's order."], "caution": "Some of these results are doubtful; see the notes after them.", "values": {"sites": {"Ca": {"Vzz_1e21_V_per_m2": 0.0}, "V": {"Vzz_1e21_V_per_m2": -2.35, "asymmetry": 0.0, "isotope": "51V", "quadrupole_coupling_size_MHz": 2.96, "highest_NQR_line_MHz": 0.634}, "Al1": {"Vzz_1e21_V_per_m2": -0.65, "asymmetry": 0.0, "Vzz_axis": "along ⟨111⟩ (towards a neighbouring Ca)", "isotope": "27Al", "quadrupole_coupling_size_MHz": 2.3, "highest_NQR_line_MHz": 0.691}, "Al2": {"Vzz_1e21_V_per_m2": -3.67, "asymmetry": 0.17, "Vzz_axis": "along ⟨110⟩ (towards a neighbouring V)", "isotope": "27Al", "quadrupole_coupling_size_MHz": 13.0, "highest_NQR_line_MHz": 3.88}, "Al3": {"Vzz_1e21_V_per_m2": 1.58, "asymmetry": 0.24, "Vzz_axis": "along ⟨110⟩", "isotope": "27Al", "quadrupole_coupling_size_MHz": 5.61, "highest_NQR_line_MHz": 1.66}}}, "structure": {"origin_choice": 2, "cell": {"a": 14.428}, "sites": [["Ca", "8a", 0.125, 0.125, 0.125], ["V", "16d", 0.5, 0.5, 0.5], ["Al", "16c", 0, 0, 0], ["Al", "48f", 0.4862, 0.125, 0.125], ["Al", "96g", 0.059, 0.059, 0.3254]], "relaxed_in": "r²SCAN", "starting_structure": "a guess, made by putting other elements into another crystal's structure, and relaxing or resizing it with learned potentials"}, "ground_state": {"method": "r²SCAN", "program": "dft", "energy_above_hull_meV_per_atom": 0, "magnetic_order": "none"}, "notes_on_the_results": {"notes": ["At Al1, a coarser mesh of k-points changes the gradient by 7%.", "By Löwdin's projections, Al1's p orbital along the axis of Vzz holds 0.69 electrons, and the two across it 0.61 each on average; Al2's p orbital along the axis of Vzz holds 0.84 electrons, and the two across it 0.66 each on average; Al3's p orbital along the axis of Vzz holds 0.68 electrons, and the two across it 0.74 each on average. These counts move charge from anions to cations, so they compare only between sites with like neighbours, and to about 0.03 electron. In our tests an imbalance of under 0.2 electron followed the gradient poorly.", "At V, a coarser mesh of k-points may change the gradient by up to a quarter, or by 0.04 × 10²¹ V/m² where it is small."]}, "run_times": {"this_property": ["r²SCAN single point with electric field gradients, 2 runs (46 atoms): 8 s (4×4×4 k-mesh) and 9 s (5×5×5 k-mesh) on 16 vCPUs (AMD EPYC).", "r²SCAN single point (46 atoms, 5×5×5 k-mesh): 16 s on 16 vCPUs (AMD EPYC).", "Together these used 8.8 vCPU-minutes."]}}